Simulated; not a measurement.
{"property": "core-level binding energies and their shifts (XPS)", "surface": "bare Ru(0001)", "species": "What this step leaves on the surface.", "step": "Dissociative adsorption, on bare Ru(0001): ZnEt₂ dissociates at its bond to Et", "equation": "ZnEt₂ → ZnEt* + Et*", "notation": "A star marks what is bound to the surface. Et is ethyl.", "molecules": ["ZnEt₂, diethylzinc (DEZ)"], "structure_from": "r²SCAN+rVV10 in our DFT code relaxed it, after a search with a learned potential. In that functional the step's energy is -2.73 eV, where a negative one is downhill. That doesn't show that the step occurs, and the product may have lower forms.", "series": ["Core levels after a step on several surfaces: ZnEt₂ dissociates at its bond to Et, changing the surface", "Core levels after a step on bare Ru(0001): ZnEt₂ loses one Et after another, the first as it arrives from the gas, changing the number of ligands already lost"], "slab": "The slab was cut from the bulk crystal, with 4 atomic layers. The lowest 2 are held at the bulk's places. Here its cell has 64 Ru, Zn, 4 C and 10 H in all, on 1.01 nm², which makes 0.99 of the added species per nm².", "definition": "A binding energy is the energy that takes one electron out of that atom's core shell, with the other electrons relaxed and the nuclei held, as in the main line of an X-ray photoelectron spectrum (XPS). It counts from the Fermi level. For a shift from a gas, the clean face's work function is added. A shift is this line less the other, so that a positive one is a higher binding energy. Its initial-state part is the change in the depth of the shell's Kohn–Sham level without a hole, and its final-state part is the rest, which is negative where the hole is better screened. Satellites, multiplets and vibrations are left out.", "method": "Plane-wave PAW DFT in VASP 6.6.1, in r²SCAN, RPBE and PBEsol, all on that one structure, with a cutoff of 450 eV, real-space projectors, Gaussian smearing of 0.15 eV, a shifted 3×3 mesh, and the Coulomb kernel cut off across the vacuum. The PAW files are Ru, Zn, C and H. Each energy is the difference of two self-consistent total energies, with and without the hole (ΔSCF). The hole is spherical and has no spin, and the rest of the core is frozen. The runs have no spin. The electron goes to the Fermi level. Our own classical correction, for a charge and its mirror image with the calculated dipole, takes out the repulsion of the hole's periodic images. Charges are Bader's, from critic2, and count the hole's own. They're only a rough guide to a shift, since a hole makes its atom's basin swell, and the border between two atoms of one element moves easily. So a species' gain of Bader electrons overstates what the hole draws from the slab, most of all where its atom is bonded to the surface. A bond here is a distance within about 0.4 Å of the sum of two covalent radii.", "scale": "The calculation gives only differences, so each functional is made to match one measured line of each element, which no shift depends on: Zn 2p3/2 at 1021.8 eV from the Fermi level in zinc (as given by the X-Ray Data Booklet); C 1s at 290.84 eV in CH4 gas (as given by Wang and Chong, 2025); Ru 3d5/2 at 280 eV from the Fermi level in ruthenium (as given by the X-Ray Data Booklet).", "known_errors": "Our lab check was on faces of metals, clean and with atoms or small molecules. r²SCAN missed 19 measured shifts of the substrate's own top atoms by 0.07 eV on average, or 20% of their mean size (RPBE by 0.06 eV and PBEsol by 0.06 eV), and by 0.1 at most, and had the right sign in 15 of the 15 of 0.2 eV or more. It missed 34 binding energies by 0.20 eV on average, or 0.05% (RPBE by 0.26 eV and PBEsol by 0.27 eV), and by 0.7 at most. In a change of those from one species or surface to another it missed by 0.29 eV, or 23% of the changes' mean size. That met our own marks. It had no case like this one, with such a species on this sort of substrate, so these values' errors may be larger. The scale of Zn is set in a metallic crystal, and carries over to other materials less well. On such scales r²SCAN's binding energies of gases were off from measurements by -0.1 to +0.1 eV for Sn, -1.2 to -0.3 eV for Ti, -1.1 to -0.3 eV for Cr, +0.3 to +0.4 eV for Fe and +0.2 to +0.9 eV for Co (at most 0.3%), and no other element was tested. A distance between such a line and another element's has that error too, and shifts between like compounds should be surer. On the molecules by which we chose the PAW files, r²SCAN's shifts differed on average from those of all-electron PySCF, whose whole core relaxes, by 0.14 eV for Zn (6%; 3 molecules; 0.29 eV in the final-state part alone), 0.05 eV for C (1%; 10 molecules; 0.03 eV in the final-state part alone) and 0.34 eV for Ru (5%; 3 molecules; 0.07 eV in the final-state part alone). In tests on Al, Cu or Ru, a line moved by 0.02 eV on average and 0.07 at most with the holes twice as far apart, at the same coverage (6 holes, in PBEsol); by 0.01 eV on average and 0.02 at most with a finer k-mesh (6 holes, in PBEsol); by 0.04 eV on average and 0.14 at most with a cutoff of 600 eV and exact projectors (6 holes, in r²SCAN). At the top of a tall species the holes' distance moved one by 0.11 eV. No thicker slab of a metal was tested. No shift of a surface species from a free molecule was checked against measurements, and such a one also has the error of the face's vacuum level. The lines are for this coverage, and include the field of the species in the other cells. In three PBEsol tests outside metals, a quarter of the coverage moved a line by 0.14 to 0.37 eV, or 14 to 27% of the species' change to the vacuum level. A line also depends on its structure: bonds 0.02 Å shorter moved one molecule's Hf 4f by 0.22 eV.", "substrate": {"about": "Its own lines are of a hole in a supercell of 96 atoms of the bulk crystal, at the slab's calculated lattice. The scales' crystals have lattices of their own, so even a pure metal's line can differ a little from the one that sets its scale.", "binding_energy_eV": {"Ru 3d5/2": {"r²SCAN": 279.99, "RPBE": 280.0, "PBEsol": 279.99}}, "clean_face's_work_function_eV": {"r²SCAN": 5.05, "RPBE": 4.87, "PBEsol": 5.17}, "work_function_with_the_species_in_r²SCAN_eV": 4.6}, "lines": [{"line": "Zn 2p3/2", "atom": "Zn1", "which_is": "Zn in C2H5Zn, bonded to C, and to 3 Ru of the surface", "atoms_like_it_with_itself": 1, "bond_lengths_ang": {"C": [1.96], "surface Ru": [2.63, 2.66, 2.69]}, "height_over_the_clean_face's_outermost_heavy_atom_ang": 2.1, "binding_energy_eV": {"r²SCAN": 1020.84, "RPBE": 1020.87, "PBEsol": 1020.85}, "shifts": [{"from": "free ZnEt2's Zn bonded to 2 C", "eV": {"r²SCAN": -2.54, "RPBE": -2.54, "PBEsol": -2.34}, "initial-state_part_in_r²SCAN_eV": 0.59, "final-state_part_in_r²SCAN_eV": -3.13}], "in_r²SCAN": {"bader_charge_without_and_with_the_hole_e": [0.48, 0.75], "species'_gain_of_bader_electrons_with_the_hole": 0.78, "correction_for_the_hole's_images_already_included_eV": -0.01}}, {"line": "C 1s", "atom": "C2", "which_is": "C in C2H5, bonded to 2 H and C, and to 3 Ru of the surface", "atoms_like_it_with_itself": 1, "bond_lengths_ang": {"H": [1.15, 1.15], "C": [1.54], "surface Ru": [2.17, 2.36, 2.36]}, "height_over_the_clean_face's_outermost_heavy_atom_ang": 1.7, "binding_energy_eV": {"r²SCAN": 284.36, "RPBE": 284.43, "PBEsol": 284.53}, "shifts": [{"from": "free ZnEt2's C bonded to 2 H, C and Zn", "eV": {"r²SCAN": -0.04, "RPBE": -0.14, "PBEsol": 0.09}, "initial-state_part_in_r²SCAN_eV": 3.05, "final-state_part_in_r²SCAN_eV": -3.09}], "in_r²SCAN": {"bader_charge_without_and_with_the_hole_e": [-0.31, -1.06], "species'_gain_of_bader_electrons_with_the_hole": 0.75, "correction_for_the_hole's_images_already_included_eV": 0.0}}, {"line": "C 1s", "atom": "C3", "which_is": "C in C2H5Zn, bonded to 2 H, C and Zn", "atoms_like_it_with_itself": 1, "bond_lengths_ang": {"H": [1.09, 1.09], "C": [1.53], "Zn": [1.96]}, "height_over_the_clean_face's_outermost_heavy_atom_ang": 4.0, "doubt": "The hole draws much of an electron from the slab, although it lies over 4 Å above the surface. That state may be weak in a spectrum, whose main line would then lie higher.", "binding_energy_eV": {"r²SCAN": 282.94, "RPBE": 283.06, "PBEsol": 283.09}, "shifts": [{"from": "free ZnEt2's C bonded to 2 H, C and Zn", "eV": {"r²SCAN": -1.47, "RPBE": -1.51, "PBEsol": -1.35}, "initial-state_part_in_r²SCAN_eV": 0.67, "final-state_part_in_r²SCAN_eV": -2.14}], "in_r²SCAN": {"bader_charge_without_and_with_the_hole_e": [-0.26, -1.12], "species'_gain_of_bader_electrons_with_the_hole": 0.67, "correction_for_the_hole's_images_already_included_eV": -0.16}}, {"line": "C 1s", "atom": "C4", "which_is": "C in C2H5, bonded to 3 H and C", "atoms_like_it_with_itself": 1, "bond_lengths_ang": {"H": [1.09, 1.09, 1.09], "C": [1.54]}, "height_over_the_clean_face's_outermost_heavy_atom_ang": 3.0, "binding_energy_eV": {"r²SCAN": 284.43, "RPBE": 284.47, "PBEsol": 284.41}, "shifts": [{"from": "free ZnEt2's C bonded to 3 H and C", "eV": {"r²SCAN": -0.89, "RPBE": -1.0, "PBEsol": -0.83}, "initial-state_part_in_r²SCAN_eV": 1.44, "final-state_part_in_r²SCAN_eV": -2.33}], "in_r²SCAN": {"bader_charge_without_and_with_the_hole_e": [0.0, -1.08], "species'_gain_of_bader_electrons_with_the_hole": 0.57, "correction_for_the_hole's_images_already_included_eV": -0.05}}, {"line": "C 1s", "atom": "C5", "which_is": "C in C2H5Zn, bonded to 3 H and C", "atoms_like_it_with_itself": 1, "bond_lengths_ang": {"H": [1.09, 1.09, 1.1], "C": [1.53]}, "height_over_the_clean_face's_outermost_heavy_atom_ang": 4.2, "doubt": "The hole draws much of an electron from the slab, although it lies over 4 Å above the surface. That state may be weak in a spectrum, whose main line would then lie higher.", "binding_energy_eV": {"r²SCAN": 284.11, "RPBE": 284.21, "PBEsol": 284.1}, "shifts": [{"from": "free ZnEt2's C bonded to 3 H and C", "eV": {"r²SCAN": -1.21, "RPBE": -1.26, "PBEsol": -1.13}, "initial-state_part_in_r²SCAN_eV": 0.53, "final-state_part_in_r²SCAN_eV": -1.74}], "in_r²SCAN": {"bader_charge_without_and_with_the_hole_e": [0.01, -1.09], "species'_gain_of_bader_electrons_with_the_hole": 0.53, "correction_for_the_hole's_images_already_included_eV": -0.21}}, {"line": "Ru 3d5/2", "atom": "Ru6", "which_is": "surface Ru bonded to H and 9 Ru, and to C of the species", "atoms_like_it_with_itself": 2, "bond_lengths_ang": {"H": [1.95], "Ru": "2.59 to 2.75", "species C": [2.36]}, "height_over_the_clean_face's_outermost_heavy_atom_ang": 0.0, "binding_energy_eV": {"r²SCAN": 279.78, "RPBE": 279.79, "PBEsol": 279.81}, "shifts": [{"from": "the substrate's own line", "eV": {"r²SCAN": -0.21, "RPBE": -0.2, "PBEsol": -0.18}, "initial-state_part_in_r²SCAN_eV": -0.17, "final-state_part_in_r²SCAN_eV": -0.04}], "in_r²SCAN": {"bader_charge_without_and_with_the_hole_e": [0.05, -0.23], "correction_for_the_hole's_images_already_included_eV": 0.0}}, {"line": "Ru 3d5/2", "atom": "Ru7", "which_is": "surface Ru bonded to 9 Ru, and to C of the species", "atoms_like_it_with_itself": 1, "bond_lengths_ang": {"Ru": "2.59 to 2.75", "species C": [2.17]}, "height_over_the_clean_face's_outermost_heavy_atom_ang": 0.0, "binding_energy_eV": {"r²SCAN": 279.77, "RPBE": 279.78, "PBEsol": 279.79}, "shifts": [{"from": "the substrate's own line", "eV": {"r²SCAN": -0.22, "RPBE": -0.21, "PBEsol": -0.2}, "initial-state_part_in_r²SCAN_eV": -0.17, "final-state_part_in_r²SCAN_eV": -0.05}], "in_r²SCAN": {"bader_charge_without_and_with_the_hole_e": [0.1, -0.2], "correction_for_the_hole's_images_already_included_eV": 0.0}}, {"line": "Ru 3d5/2", "atom": "Ru8", "which_is": "surface Ru bonded to 9 Ru, and to Zn of the species", "atoms_like_it_with_itself": 3, "bond_lengths_ang": {"Ru": "2.58 to 2.75", "species Zn": [2.66]}, "height_over_the_clean_face's_outermost_heavy_atom_ang": 0.0, "binding_energy_eV": {"r²SCAN": 279.62, "RPBE": 279.62, "PBEsol": 279.64}, "shifts": [{"from": "the substrate's own line", "eV": {"r²SCAN": -0.38, "RPBE": -0.38, "PBEsol": -0.36}, "initial-state_part_in_r²SCAN_eV": -0.32, "final-state_part_in_r²SCAN_eV": -0.06}], "in_r²SCAN": {"bader_charge_without_and_with_the_hole_e": [-0.13, -0.39], "correction_for_the_hole's_images_already_included_eV": 0.0}}], "agreement_of_the_functionals": {"shifts_whose_sign_they_agree_on": 7, "shifts_whose_sign_they_disagree_on": 0, "other_shifts_within_0.1_eV_of_zero_in_one_or_more": 1, "their_mean_span": "0.12 eV, or 14% of the shifts' mean size"}, "clean_face's_top_atoms'_binding_energies_in_r²SCAN_eV": ["Ru bonded to 9 Ru, 0.0 Å deep: 279.65", "Ru bonded to 12 Ru, 2.0 Å deep: 280.16"], "structure": {"about": "In Å, with z along the outward normal. The atoms with lines are numbered, and the rest of the species and the slab's nearest atoms follow.", "cell_ang": [[10.788, 0.0, 0.0], [-5.394, 9.343, 0.0], [0.0, 0.0, 22.0]], "atoms": ["Zn1 0.00 0.00 0.00", "C2 -3.98 -2.31 -0.41", "C3 0.16 -0.43 1.90", "C4 -3.22 -1.86 0.85", "C5 0.79 -1.82 2.09", "Ru6 -5.43 -1.59 -2.13", "Ru7 -2.80 -1.63 -2.09", "Ru8 -1.40 0.74 -2.14", "H -3.75 -2.18 1.76", "H -2.22 -2.29 0.87", "H -3.13 -0.78 0.87", "H -5.05 -1.90 -0.25", "H -4.15 -3.44 -0.25", "H 1.78 -1.87 1.64", "H 0.89 -2.07 3.15", "H 0.19 -2.60 1.62", "H -0.83 -0.38 2.36", "H 0.77 0.34 2.37", "Ru -4.08 -3.93 -2.13", "Ru -2.74 1.51 -4.21", "Ru -0.04 1.52 -4.20", "Ru -6.79 -0.82 -4.19", "Ru -4.08 -0.82 -4.20", "Ru -5.44 -3.16 -4.21", "Ru -2.73 -3.15 -4.20", "Ru -1.38 -0.81 -4.23", "Ru 1.32 0.75 -2.14", "Ru -0.05 3.04 -2.14", "Ru -4.07 0.77 -2.15", "Ru -2.74 3.07 -2.15", "Ru -0.05 -1.61 -2.15", "Ru -6.80 0.75 -2.15", "Ru -1.35 -3.94 -2.15", "Ru -8.16 -1.59 -2.14", "Ru -6.82 -3.95 -2.15"]}, "run_times": ["the ground state of a slab in VASP, in PBEsol and then RPBE and then r²SCAN (79 atoms): 1,302 s on 16 vCPUs (AMD EPYC).", "a core hole of a slab in VASP, in PBEsol and then RPBE and then r²SCAN, 8 runs (79 atoms): 1,197 to 1,756 s each on 16 vCPUs (AMD EPYC, Intel Xeon)."]}